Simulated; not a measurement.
{"formula": "ScInF6", "space_group": "R-3", "property": "elastic stiffness", "method": {"name": "r²SCAN, from the stresses under strains of about 1% with the atoms relaxed, at 0 K", "program": "dft", "known_error": "In our tests of r²SCAN on semiconductors and insulators without moments, the bulk modulus was typically 6% from the measured one (167 crystals), and the shear modulus 4%, mostly too high (57)."}, "notes": ["The constants are the independent ones, in Voigt's notation, with x along a and y in the plane of a and b.", "The first three moduli are a polycrystal's, as Hill's means of Reuss's and Voigt's bounds, and they give the sound speeds and the Debye temperature. The hydrostatic bulk modulus is a single crystal's, in the limit of zero pressure. The minimum conductivity is Cahill's estimate of what vibrations alone would carry in the same solid fully disordered, at high temperature, and isn't the crystal's.", "An elastically stable crystal can still have unstable vibrations.", "The remaining notes are on the crystal's structure and ground state.", "The gap of a halide in r²SCAN is typically 25 to 35% too narrow, by our tests."], "caution": "Some of these results are doubtful; see the notes after them.", "structure": {"cell": {"a": 5.452, "c": 14.249}, "sites": [["Sc", "3a", 0, 0, 0], ["In", "3b", 0, 0, 0.5], ["F", "18f", 0.0052, 0.4027, 0.7487]], "relaxed_in": "r²SCAN", "starting_structure": "a calculated one, made by putting other elements into a structure from the Materials Project or the Crystallography Open Database and relaxing it with the learned potential PET-OMat"}, "values": {"bulk_modulus_GPa": 12.7, "shear_modulus_GPa": 22.7, "young_modulus_GPa": 42.7, "poisson_ratio": -0.06, "elastically_stable": true, "elastic_constants_GPa": {"C11": 38.5, "C12": -21.2, "C13": 14.3, "C33": 64.8, "C44": 38.0, "C14": -19.5, "C15": -1.6}, "density_g_per_cm3": 3.72, "hydrostatic_bulk_modulus_GPa": 7.9, "bulk_modulus_bounds_GPa": [7.9, 17.4], "shear_modulus_bounds_GPa": [15.3, 30.1], "universal_anisotropy_index": 6.1, "bulk_over_shear_modulus": 0.56, "young_moduli_along_x_y_z_GPa": [17.2, 17.2, 41.2], "linear_compressibilities_along_x_y_z_per_TPa": [70.9, 70.9, -15.9], "longitudinal_sound_speed_km_per_s": 3.4, "transverse_sound_speed_km_per_s": 2.47, "mean_sound_speed_km_per_s": 2.67, "debye_temperature_K": 320, "minimum_lattice_thermal_conductivity_W_per_m_K": 0.75}, "ground_state": {"method": "r²SCAN", "program": "dft", "energy_above_hull_meV_per_atom": 1, "magnetic_order": "none"}, "notes_on_the_results": {"notes": ["The crystal is so anisotropic that its polycrystal's moduli are only a rough guide."]}, "run_times": {"this_property": ["r²SCAN relaxation in a fixed cell for the elastic constants, 4 runs (8 atoms, 162 k-points, 4 steps): 9 to 12 s each on 16 vCPUs (AMD EPYC), summing to 42 s.", "r²SCAN relaxation in a fixed cell for the elastic constants (8 atoms, 162 k-points, 1 step): 10 s on 4 vCPUs (AMD EPYC).", "Together these used 12 vCPU-minutes."]}}